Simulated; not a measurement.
{"film": "amorphous Ga–Zn oxide (Ga:Zn = 1:5)", "defect": "one added H", "method": "Plane-wave PAW DFT in VASP 6.6.1, with the potentials In_d, Ga_d_GW, Zn, O and H, at 450 eV, in a periodic amorphous cell of about 72 metal atoms, made self-consistent at the one k-point (¼, ¼, ¼). Each run begins with a rough one in PBEsol, which in a charged cell gives a BRMIX warning, as it starts from neutral atoms. Every run is a single point at a structure that r²SCAN relaxed in our DFT code, in a cell that a learned potential had quenched. A defect's structure is a minimum from a search about one site. It needn't be the lowest there, nor its charge the stable one. The cell has one defect for about 100 O, and a uniform background cancels any charge. Its O are matched to the perfect film's by the least movement, which also names any vacant site, and a distance from the defect is from the nearest of that site and its H. r²SCAN and LAK are meta-GGAs, and HSE06 is a screened hybrid. A hyperfine coupling, as ESR or ENDOR sees it, is between the cell's one unpaired electron and a nucleus, with the atoms at rest, scalar relativity and no spin–orbit coupling. It has an isotropic (Fermi contact) part and a dipolar one, and its principal values include both. The core's polarisation is included for O, and left out for the metals. The nuclear g-factors are 5.586 for ¹H, −0.758 for ¹⁷O, 1.231 for ¹¹⁵In, 1.344 for ⁶⁹Ga and 0.350 for ⁶⁷Zn, from PySCF's table. An atom's spin is that within its own sphere, so the atoms' spins add up to less than one, and H's small sphere holds only about 37% of a neutral H atom's. The spread is the share of the atoms over which the spin lies, by the participation ratio of their spins' sizes. The pattern's standard deviation is that in field of all the ESR lines together, resolved splittings included, from the couplings of all the cell's In, Ga and H, taken as those isotopes, over all directions, at a g of 2 and in a much greater field. It isn't one line's width, and where one nucleus gives most of it, ESR may see separate lines. In, Ga and Zn count as bonded to O within 2.65, 2.35 and 2.5 Å, and to H within 2.45, 2.2 and 2.25, and H to O within 1.3.", "film's_making": "The film is modelled by 7 cubic, periodic and stoichiometric cells of 150 atoms, with no surface and no hydrogen of their own. A learned potential cooled each from a melt, at 30 K/ps from 1,900 to 700 K, at no pressure. Most compositions were cooled more slowly, but those like this one then tend to crystallise. 1 more of this film's cells was dropped for beginning to crystallise. r²SCAN relaxed the cells to zero pressure, though a cube keeps a shear stress of about 1 GPa, and aged them: it put a vacancy (neutral, and +2) or a proton at each O, or a hydride beside each metal atom, relaxed, undid that and relaxed again, and kept any form that was over 0.04 eV lower with no O–O or metal–metal bond. A wider search can still find lower ones. A sputtered or ALD film isn't made so, and its structure may differ.", "known_errors": "Such a form is almost never the stable one, and many sites have none. In eight small radicals in r²SCAN, each element's largest principal values were on average within 3% of those of PySCF with all electrons. In another, whose spin lies in a p orbital of O, r²SCAN's isotropic part there was 50% too large, and HSE06's 4%. At a Zn with spin in its d shell, the core's term that is left out can exceed the isotropic coupling. In six defects' cells in r²SCAN, four k-points moved the largest isotropic coupling by at most 3%, though in three the gap closed, so a larger cell, which wasn't tried, might not hold the electron so. LAK's and HSE06's values are at r²SCAN's structure, and would differ at their own. No second code has repeated a film.", "lab_check": "Against the largest principal values at ten nuclei, of interstitial Zn in ZnSe, H in CaF₂, muonium in MgO and the radicals ZnH, GaO and InO, HSE06's median miss was 5%, with eight within 30%, which passes our bars of 15% and three quarters. r²SCAN's was 5%, and LAK's 6%. But the only Ga and In among them, in GaO and InO, were 46 and 68% too small in HSE06, 30 and 44% in r²SCAN, and 10 and 12% in LAK. We found no measured coupling of a vacancy, or in a film.", "series": "Hyperfine couplings: added H atoms in amorphous Ga–Zn oxide (Ga:Zn = 1:5)", "cell": {"name": "cell 5, site 117", "atoms_with_no_defect": "Ga12 Zn60 O78", "side_Å": 12.34, "film's_density_g/cm³": 5.27}, "charge": "0", "hydrogen_is": "H on metal", "atoms_within_4_Å_of_the_defect_or_described_below,_by_their_numbers_in_this_cell,_xyz_in_Å": "H 150: 0.00 0.00 0.00; Zn 56: -0.13 1.32 1.11; Zn 47: -1.55 -0.91 0.01; O 94: -2.03 0.67 1.22; O 82: -0.82 -2.14 1.38; O 72: 1.88 1.87 0.81; O 117: 0.48 0.38 2.84; O 105: -2.10 -0.59 -1.92; O 83: 1.89 -1.91 -1.16; O 76: -1.05 2.17 -1.73; Zn 70: 0.73 1.87 -2.28; O 86: 0.57 -0.01 -3.14; Zn 44: 2.39 0.49 2.11; Zn 52: 0.32 -1.56 2.87; O 141: -0.58 3.18 1.38; Zn 40: 2.27 -0.76 -2.64; Zn 20: -0.76 -1.48 -3.22; Ga 4: -2.25 1.13 -2.65; Ga 0: 2.75 -2.40 0.38; O 84: 2.59 1.83 -1.99; O 79: 3.17 -1.17 1.70; O 129: -3.41 -1.84 0.11; Zn 45: -3.14 2.19 0.69; Zn 35: -1.08 3.77 -0.56; Zn 58: -2.53 0.99 3.21; Zn 71: -4.31 -0.53 1.23", "electrons": "one fewer than O²⁻, OH⁻, H⁻ and H₂ need, as with a neutral H atom or a hole on O", "energy_over_the_mean_of_the_two_neighbouring_charges'_forms_(at_−1,_the_one_that_was_searched_as_H⁻_on_metal)_in_HSE06_in_dft,_which_is_positive_if_this_form_is_never_the_stable_one_eV": 1.93, "spin's_spread": {"r²SCAN": 0.064, "LAK": 0.064, "HSE06": 0.044}, "atom_with_the_most_spin_in_its_sphere": {"r²SCAN": "O 94", "LAK": "O 94", "HSE06": "O 94"}, "nuclei,_which_are_any_H_and_the_atoms_with_the_most_spin_or_contact_density": [{"nucleus": "¹H of atom 150", "neighbours_(and_how_many_O_each_metal_has)": "Zn at 1.73 Å (4 O), Zn at 1.80 Å (4 O); nearest O at 2.47 and 2.67 Å", "spin_in_s,_p_and_d": {"r²SCAN": "0.151 0.000 0.000", "LAK": "0.148 0.000 0.000", "HSE06": "0.194 0.000 0.000"}, "isotropic_coupling_MHz": {"HSE06": 736}, "principal_values_MHz": {"HSE06": [735, 736, 738]}}, {"nucleus": "¹⁷O of atom 94", "neighbours_(and_how_many_O_each_metal_has)": "Zn at 1.96 Å (4 O), Zn at 2.01 Å (4 O), Zn at 2.06 Å (4 O), Zn at 2.08 Å (4 O)", "from_the_defect_Å": 2.47, "in_the_perfect_film": "Zn at 1.95 Å (4 O), Zn at 1.97 Å (4 O), Zn at 2.00 Å (4 O), Zn at 2.14 Å (4 O)", "moved_from_there_Å": 0.18, "spin_in_s,_p_and_d": {"r²SCAN": "0.004 0.159 0.000", "LAK": "0.005 0.164 0.000", "HSE06": "0.006 0.194 0.000"}, "isotropic_coupling_MHz": {"HSE06": -32}, "principal_values_MHz": {"HSE06": [5, 5, -105]}}, {"nucleus": "⁶⁷Zn of atom 56", "neighbours": "O at 1.94, 2.01, 2.05 and 2.11 Å; H at 1.73 Å; nearest metal Zn at 2.84 Å", "from_the_defect_Å": 1.73, "in_the_perfect_film": "O at 1.92, 1.95, 1.99 and 2.07 Å; nearest metal Zn at 2.82 Å", "moved_from_there_Å": 0.32, "spin_in_s,_p_and_d": {"r²SCAN": "-0.006 0.002 0.081", "LAK": "-0.006 0.001 0.085", "HSE06": "-0.008 0.004 0.075"}, "isotropic_coupling_MHz": {"HSE06": -38.1}, "principal_values_MHz": {"HSE06": [-22.7, -35.9, -55.6]}}, {"nucleus": "¹⁷O of atom 82", "neighbours_(and_how_many_O_each_metal_has)": "Zn at 1.97 Å (4 O), Zn at 1.98 Å (4 O), Zn at 2.02 Å (4 O), Zn at 2.05 Å (4 O)", "from_the_defect_Å": 2.67, "in_the_perfect_film": "Zn at 1.96 Å (4 O), Zn at 1.97 Å (4 O), Zn at 2.02 Å (4 O), Zn at 2.06 Å (4 O)", "moved_from_there_Å": 0.06, "spin_in_s,_p_and_d": {"r²SCAN": "0.002 0.070 0.000", "LAK": "0.003 0.073 0.000", "HSE06": "0.002 0.066 0.000"}, "isotropic_coupling_MHz": {"HSE06": -15.7}, "principal_values_MHz": {"HSE06": [-2.9, -3.1]}}, {"nucleus": "⁶⁷Zn of atom 47", "neighbours": "O at 1.98, 2.03, 2.06 and 2.08 Å; H at 1.80 Å; nearest metal Zn at 2.86 Å", "from_the_defect_Å": 1.8, "in_the_perfect_film": "O at 1.96, 2.00, 2.01 and 2.05 Å; nearest metal Zn at 2.93 Å", "moved_from_there_Å": 0.12, "spin_in_s,_p_and_d": {"r²SCAN": "-0.008 -0.001 0.057", "LAK": "-0.009 -0.003 0.059", "HSE06": "-0.009 0.000 0.049"}, "isotropic_coupling_MHz": {"HSE06": -42.9}, "principal_values_MHz": {"HSE06": [-29.2, -46.2, -53.2]}}, {"nucleus": "⁶⁷Zn of atom 58", "neighbours": "O at 1.94, 1.97, 2.01 and 2.08 Å; nearest metal Zn at 2.86 Å", "from_the_defect_Å": 4.21, "in_the_perfect_film": "O at 1.93, 1.97, 2.03 and 2.14 Å; nearest metal Zn at 2.84 Å", "moved_from_there_Å": 0.05, "spin_in_s,_p_and_d": {"r²SCAN": "-0.002 0.000 0.006", "LAK": "-0.002 0.000 0.006", "HSE06": "-0.002 0.000 0.005"}, "isotropic_coupling_MHz": {"HSE06": -10.4}, "principal_values_MHz": {"HSE06": [-8.8, -10.8, -11.6]}}, {"nucleus": "⁶⁷Zn of atom 71", "neighbours": "O at 1.95, 1.95, 2.03 and 2.06 Å; nearest metal Ga at 2.72 Å", "from_the_defect_Å": 4.51, "in_the_perfect_film": "O at 1.94, 1.94, 2.03 and 2.04 Å; nearest metal Ga at 2.70 Å", "moved_from_there_Å": 0.09, "spin_in_s,_p_and_d": {"r²SCAN": "-0.001 -0.001 0.003", "LAK": "-0.001 -0.001 0.004", "HSE06": "-0.001 -0.001 0.002"}, "isotropic_coupling_MHz": {"HSE06": -4.6}, "principal_values_MHz": {"HSE06": [-4.0, -4.8, -4.9]}}], "ESR_pattern's_standard_deviation_mT": {"whole": {"r²SCAN": 10.4, "LAK": 10.1, "HSE06": 13.2}, "without_the_nucleus_that_adds_most": {"r²SCAN": 0.3, "LAK": 0.4, "HSE06": 0.3}}, "run_times": ["r²SCAN single point with spin, and hyperfine couplings, in VASP (151 atoms): 1,054 s on 16 vCPUs (Intel Xeon).", "LAK single point with spin, and hyperfine couplings, in VASP (151 atoms): 1,504 s on 16 vCPUs (AMD EPYC).", "HSE06 single point with spin, and hyperfine couplings, in VASP (151 atoms): 3,736 s on 32 vCPUs (Intel Xeon)."]}